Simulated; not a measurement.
{"formula": "C16H17NO2", "space_group": "P-1", "property": "effective masses", "method": {"name": "r²SCAN+rVV10 without spin–orbit coupling or phonons, as the bare bands' conductivity masses, averaged over each edge's carriers at 300 K", "program": "The DFT code and BoltzTraP2 26.3.1"}, "notes": ["A carrier's mass is the harmonic mean over directions.", "The distance to the next band is the least at one k-point, among the states within 0.1 eV of the edge.", "A density-of-states mass gives the effective density of states at 300 K, and can lie under the conductivity mass where a band isn't parabolic.", "Values are capped at 50 mₑ. A heavier mass is only rough, and the interpolation's noise can make it far too light.", "Coordinates of k are in the reciprocal axes of the conventional cell.", "The remaining notes are on the crystal's structure and ground state.", "In a crystal of molecules, the gap in r²SCAN+rVV10 was typically 35 to 45% narrower than by G₀W₀ in our tests."], "values": {"electron_mass_mₑ": 7.9, "electron_masses_by_direction_mₑ": {"at 6° from b": 3.1, "at 12° from a": 23, "at 5° from the normal to the ab plane": "over 50"}, "electron_density_of_states_mass_mₑ": 7.1, "effective_density_of_conduction_states_at_300_K_per_cm3": 4.7e+20, "conduction_bottom_at": "zone-boundary point k = (−0.5, 0.5, 0.5)", "distance_to_the_next_conduction_band_eV": 0.2, "hole_mass_mₑ": 35, "hole_masses_by_direction_mₑ": {"at 20° from [011]": 20, "at 16° from [01−1]": 41, "at 5° from the normal to the bc plane": "over 50"}, "hole_density_of_states_mass_mₑ": 13, "effective_density_of_valence_states_at_300_K_per_cm3": 1.1e+21, "valence_top_at": "zone-boundary point k = (0, 0.5, 0)", "distance_to_the_next_valence_band_eV": 0.0}, "structure": {"cell": {"a": 7.748, "b": 9.287, "c": 9.909, "alpha": 107.06, "beta": 102.87, "gamma": 107.68}, "sites": [["C", "2i", 0.0284, 0.022, 0.1922], ["C", "2i", 0.1483, 0.4819, 0.6813], ["C", "2i", 0.158, 0.5596, 0.8398], ["C", "2i", 0.1683, 0.05, 0.7925], ["C", "2i", 0.1743, 0.9313, 0.6514], ["C", "2i", 0.1983, 0.2153, 0.7762], ["C", "2i", 0.2453, 0.3489, 0.9224], ["C", "2i", 0.2707, 0.5806, 0.1026], ["C", "2i", 0.2712, 0.7309, 0.1843], ["C", "2i", 0.3159, 0.3413, 0.0594], ["C", "2i", 0.3297, 0.072, 0.9283], ["C", "2i", 0.3322, 0.486, 0.1749], ["C", "2i", 0.3344, 0.7839, 0.3402], ["C", "2i", 0.3681, 0.2078, 0.0737], ["C", "2i", 0.3909, 0.5398, 0.331], ["C", "2i", 0.3928, 0.6901, 0.4137], ["H", "2i", 0.0419, 0.9413, 0.0935], ["H", "2i", 0.0091, 0.3789, 0.6175], ["H", "2i", 0.0501, 0.1398, 0.1826], ["H", "2i", 0.0629, 0.9145, 0.5515], ["H", "2i", 0.0675, 0.2007, 0.6942], ["H", "2i", 0.1448, 0.0433, 0.2912], ["H", "2i", 0.1581, 0.5742, 0.6335], ["H", "2i", 0.1488, 0.8122, 0.6592], ["H", "2i", 0.2245, 0.8043, 0.1302], ["H", "2i", 0.263, 0.4394, 0.6728], ["H", "2i", 0.3149, 0.9765, 0.6387], ["H", "2i", 0.3147, 0.2463, 0.7301], ["H", "2i", 0.3006, 0.9573, 0.9454], ["H", "2i", 0.3368, 0.9013, 0.4054], ["H", "2i", 0.4334, 0.4633, 0.3838], ["H", "2i", 0.4654, 0.0998, 0.9049], ["H", "2i", 0.4389, 0.7346, 0.5355], ["O", "2i", 0.118, 0.6779, 0.8805], ["O", "2i", 0.447, 0.2084, 0.1963], ["N", "2i", 0.2188, 0.4953, 0.9459]], "relaxed_in": "r²SCAN+rVV10", "starting_structure": "a measured one from the Crystallography Open Database"}, "ground_state": {"method": "r²SCAN+rVV10", "program": "dft", "energy_above_hull_meV_per_atom": 139, "magnetic_order": "none"}, "notes_on_the_results": {"notes": ["Electrons, whose edge lies at the zone-boundary point k = (−0.5, 0.5, 0.5): 3.12 mₑ at 6° from b, 23.4 at 12° from a and 64 at 5° from the normal to the ab plane, with a harmonic mean of 7.91. Their density-of-states mass, with all bands and valleys, is 7.09 mₑ. At the edge's own wavevector, the next band lies 0.36 eV higher. Among the states within 0.1 eV of the edge, that vertical distance falls to about 0.20 eV.", "Holes, whose edge lies at the zone-boundary point k = (0, 0.5, 0): 20.1 mₑ at 20° from [011], 41.1 at 16° from [01−1] and 95 at 5° from the normal to the bc plane, with a harmonic mean of 35.5. Their density-of-states mass, with all bands and valleys, is 12.7 mₑ. At the edge's own wavevector, the next band lies 0.07 eV lower. Among the states within 0.1 eV of the edge, that vertical distance falls to zero.", "The remaining notes are on the crystal's structure and ground state.", "Its volume ends 7% smaller than in the measured structure from which it began. The calculation leaves out thermal and zero-point expansion."], "on_the_method": {"known_error": "We have no test on crystals of molecules or on bands as narrow as its electrons' and holes', whose masses depend strongly on the functional, and whose real carriers often hop as small polarons."}}, "run_times": {"this_property": ["r²SCAN+rVV10 single point with band energies, 4 runs (72 atoms, 18 k-points): from 27 s (bands at 50 k-points) to 88 s (bands at 320 k-points) on 16 vCPUs, summing to 3.5 min.", "BoltzTraP2, band interpolation and Boltzmann transport (72 atoms, 7 bands, 302 irreducible k-points): 4 s on 4 vCPUs (AMD EPYC).", "Together these used 56 vCPU-minutes."]}}